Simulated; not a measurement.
{"formula": "Ti4Mo", "space_group": "I4/m", "property": "magnetic ground state among collinear orders", "method": {"name": "r²SCAN", "program": "dft", "known_error": "On metals with no moment on V to Ni or in an f shell in our tests, it told rightly whether a magnet has a net moment or is an antiferromagnet in 4 of 7, gave moments to 7 of 18 that have no magnetic order, and made weak magnets' moments several times too large. Its competing phases and elements may have used one too. Put on one zero, their energies agreed within 0.13 meV per atom in nine of ten, but about one magnetic run in fifty ended in another state."}, "notes": ["The moments are spins alone, and a site's is that within a sphere whose radius is about 0.4 of its atom's shortest bond."], "caution": "Some of these results are doubtful; see the notes after them.", "values": {"magnetic_order": "antiferromagnetic", "kind_of_order_is_decided_in_this_method": false, "net_moment_μB_per_formula_unit": 0.0, "site_moments_μB": {"Ti": [0.34, -0.34, 0.3, -0.3]}, "list_of_orders": [{"order": "the ground state's order (spins opposed in half of the Ti–Ti pairs at 2.85 Å)", "energy_meV_per_magnetic_atom": -0.8}, {"order": "parallel spins (0.2 μB on Ti)", "energy_meV_per_magnetic_atom": 0}, {"order": "no moments", "energy_meV_per_magnetic_atom": 1.6}]}, "structure": {"cell": {"a": 7.244, "c": 3.211}, "sites": [["Ti", "8h", 0.2201, 0.4096, 0], ["Mo", "2a", 0, 0, 0]], "relaxed_in": "r²SCAN", "starting_structure": "a calculated one from the Alexandria database"}, "ground_state": {"method": "r²SCAN", "program": "dft", "energy_above_hull_meV_per_atom": 28}, "notes_on_the_results": {"notes": ["By their coarse meshes of k-points, the list's energies can be several meV off.", "The magnetic order is undecided, since the lowest states are too close to rank with confidence. One of them has a net moment of 1.1 μB per formula unit, and the values are for another. Spins are opposed in half of the Ti–Ti pairs at 2.85 Å and in half at 2.92 Å. DFT often gives a metal weak moments that the real one lacks, so this one's may not be real.", "This is the lowest state found from nine collinear starts. The list's distances and energies, per Ti, are from rougher runs with fewer k-points, on the structure relaxed from parallel spins. With the two compared states relaxed and with the full k-points, this state lies 1.7 meV per Ti below parallel spins.", "In its magnetic order, a distortion strains the crystal by up to 0.5% and shifts atoms by up to 0.01 Å, which is averaged out in the structure that is given."]}}